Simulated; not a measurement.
{"formula": "Sc5P2", "space_group": "P-1", "property": "magnetic moments under pressure", "method": {"name": "r²SCAN, from cells of slightly less and more volume with the shape and atoms relaxed, at 0 K", "program": "dft", "known_error": "In our tests of r²SCAN on three strongly magnetic metals, the net moment's fall with pressure was within 12% of the measured one in two of them, but three times too small in YFe₂, and in 29 crystals whose d ln m/d ln V was 1 or more, another meta-GGA found no magnetic order in half, and typically differed by a factor of two in the rest."}, "caution": "Some of these results are doubtful; see the notes after them.", "structure": {"cell": {"a": 5.873, "b": 6.8, "c": 7.624, "alpha": 83.08, "beta": 70.83, "gamma": 89.85}, "sites": [["Sc", "2i", 0.0054, 0.4414, 0.2986], ["Sc", "2i", 0.1803, 0.1761, 0.9509], ["Sc", "2i", 0.1822, 0.9005, 0.3255], ["Sc", "2i", 0.3714, 0.6994, 0.9434], ["Sc", "2i", 0.3922, 0.2503, 0.4933], ["P", "2i", 0.1999, 0.9099, 0.6984], ["P", "2i", 0.4533, 0.586, 0.2658]], "relaxed_in": "r²SCAN", "starting_structure": "a calculated one from the Alexandria database"}, "values": {"log_moment_slope_with_log_volume": null, "hydrostatic_bulk_modulus_GPa": 66.9}, "ground_state": {"method": "r²SCAN", "program": "dft", "energy_above_hull_meV_per_atom": 25, "magnetic_order": "antiferromagnetic"}, "notes_on_the_results": {"notes": ["With 2% less and more volume (steps of 0.02 in ln V), and the shape and atoms relaxed, in the same magnetic order, the pressure changes by +1.29 and −1.38 GPa, which is a bulk modulus of 66.9 GPa. Each 1% of volume changes a by 0.61%, b by −0.04% and c by 0.31%, and the angles too.", "The integral of the spin density's size, which is 0.18 μB per atom, changes by −4.79% when squeezed and by +2.06% when stretched. Those make no single slope, as where the spin state changes. The squeezed side alone gives a d ln m/d ln V of 2.39 and the stretched side 1.03, and neither counts as a result.", "The remaining notes are on the crystal's structure and ground state.", "The crystal's relaxation began in space group C2/c with 14 atoms in the primitive cell, and didn't keep that symmetry.", "DFT often gives a metal weak moments that the real one lacks, so this one's may not be real."]}, "run_times": {"this_property": ["r²SCAN relaxation in a fixed cell, 11 runs (28 atoms, 180 k-points, spin-polarised): from 4.4 min (3 steps) to 9.3 min (4 steps) on 16 vCPUs (AMD EPYC), summing to 74 min."]}}